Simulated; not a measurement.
{"formula": "NiV2S4", "space_group": "C2/m", "property": "surface energy and work function", "of": {"face": "(2 0 -1)", "termination": "S, with VS at 0.35 Å beneath it as cut"}, "method": {"name": "r²SCAN on a slab", "program": "dft", "known_error": "In our r²SCAN tests on four faces of Fe and Ni, work functions were 0.25 to 1.0 eV too low, and Fe's mean surface energy matched measurement; other magnets' are untested."}, "notes": ["The slab was started in the crystal's magnetic order, and no other was tried at the face.", "The surface stress is rough: in our test on one face of a metal, it went from 0.8 to 1.9 N/m with the mesh and the thickness.", "The moments are sizes, for each element's outermost atoms, however deep those lie. Each is within a sphere whose radius is about 0.4 of its atom's shortest bond, so a change in that bond at the face changes the value by that alone.", "The cut breaks 9.1 V–S (2.45 Å) bonds per nm², for the two new faces together.", "The slab is bare and stoichiometric. A learned potential (PET-OMat) chose its cut and starting positions, from which r²SCAN relaxed it. A reconstruction may have been missed, and no other thickness was tried.", "The remaining notes are on the crystal's structure and ground state.", "Without a U, r²SCAN can turn an insulating sulfide or selenide with moments into a metal, as r²SCAN did GaV₄S₈ in our tests, though most such metals had no gap in HSE06 either.", "r²SCAN can give a metal moments that are too large, or that the real one lacks, and can choose the wrong order."], "structure": {"cell": {"a": 12.39, "b": 3.44, "c": 5.863, "beta": 115.76}, "sites": [["Ni", "2a", 0, 0, 0], ["V", "4i", 0.2623, 0, 0.2965], ["S", "4i", 0.1158, 0, 0.4477], ["S", "4i", 0.3655, 0, 0.0216]], "relaxed_in": "r²SCAN", "starting_structure": "a calculated one from the Materials Project", "slab": {"atoms": 14, "thickness_A": 10.2, "surface_cell": {"a": 3.44, "b": 6.64, "gamma": 75.0}}}, "values": {"surface_energy_J_per_m2": 0.51, "work_function_eV": 5.25, "tensile_surface_stress_averaged_over_directions_N_per_m": 1.6, "outer_atoms_move_out_from_slab_middle_A": {"S": 0.09}, "moment_within_spheres_of_topmost_atoms_μB": {"V": 1.4, "Ni": 1.25}, "their_moment_within_spheres_in_the_crystal_μB": {"V": 1.57, "Ni": 1.24}}, "ground_state": {"method": "r²SCAN", "program": "dft", "energy_above_hull_meV_per_atom": 10, "magnetic_order": "ferrimagnetic"}, "run_times": {"this_property": ["The learned potential PET-OMat, first guess at the structure, which DFT may not use (7 atoms): 11 s on 4 vCPUs (AMD EPYC).", "The learned potential PET-OMat, screening and relaxations of candidate slabs, 3 runs (at most 96 atoms): from 32 s (1 face) to 3.8 min (15 faces) on 16 vCPUs, summing to 5.6 min.", "r²SCAN relaxation in a fixed cell, 5 runs (spin-polarised, cell with vacuum): from 32 s (14 atoms, 66 k-points, 5 steps) to 3.4 min (56 atoms, 24 k-points, 6 steps) on 16 vCPUs (AMD EPYC), summing to 7.8 min.", "r²SCAN single point, 10 runs (spin-polarised): from 36 s (7 atoms, 1,872 k-points) to 2.9 min (56 atoms, 48 k-points, cell with vacuum) on 16 vCPUs (AMD EPYC), summing to 12 min.", "Together these used 6.9 vCPU-hours.", "These runs were for 5 cuts of its faces together."]}}